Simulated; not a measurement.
{"formula": "CeAsO4", "space_group": "P2_1/c", "property": "magnetic ground state among collinear orders", "method": {"name": "r²SCAN+U (U = 1 eV on Ce)", "program": "dft", "known_error": "On oxides and halides of Ce and uranium we have tested it on only two measured magnets, which are too few to give its error."}, "notes": ["The moments are spins alone, and a site's is that within a sphere whose radius is about 0.4 of its atom's shortest bond.", "A real form can lie above another if it is made at high pressure or temperature. DFT can also misrank two forms, as r²SCAN puts rutile above anatase, and hcp Co above bcc.", "The electrons with a U may settle in several states, and this is the lowest that a search found in this cell. The moment on Ce is the spin alone, without the orbital moment, which opposes the spin and is usually larger.", "In our tests on UO₂, CeO₂ and CeF₃, the gap in r²SCAN+U was about 1 to 3 eV too narrow (against the measured gaps in Chen and Kaltsoyannis, J. Phys. Chem. C 126, 11426, 2022; Lukens et al., Chemical Science, 2023; and Itoh et al., Journal of Luminescence, 2009)."], "caution": "Some of these results are doubtful; see the notes after them.", "structure": {"cell": {"a": 6.739, "b": 7.185, "c": 8.397, "beta": 126.37}, "sites": [["Ce", "4e", 0.1829, 0.153, 0.2817], ["As", "4e", 0.3115, 0.6632, 0.1971], ["O", "4e", 0.1093, 0.6575, 0.6104], ["O", "4e", 0.1785, 0.0027, 0.7471], ["O", "4e", 0.3443, 0.6085, 0.0178], ["O", "4e", 0.3941, 0.2141, 0.1174]], "relaxed_in": "r²SCAN+U (U = 1 eV on Ce)", "starting_structure": "a measured one from the Crystallography Open Database"}, "values": {"magnetic_order": "ferromagnetic", "kind_of_order_is_decided_in_this_method": false, "net_moment_μB_per_formula_unit": 1.0, "magnetisation_T": 0.14, "site_moments_μB": {"Ce": 0.95}, "list_of_orders": [{"order": "parallel spins", "energy_meV_per_magnetic_atom": 0}, {"order": "spins opposed in half of the Ce–Ce pairs at 4.21 Å, none at 4.24 Å and 2/3 at 4.42 Å", "energy_meV_per_magnetic_atom": 0.0}, {"order": "spins opposed in half of the Ce–Ce pairs at 4.21 Å, none at 4.24 Å and 1/3 at 4.42 Å", "energy_meV_per_magnetic_atom": 0.0}, {"order": "spins opposed in half of the Ce–Ce pairs at 4.21 Å, all at 4.24 Å and 2/3 at 4.42 Å", "energy_meV_per_magnetic_atom": 0.0}, {"order": "spins opposed in all of the Ce–Ce pairs at 4.21 Å, all at 4.24 Å and 1/3 at 4.42 Å", "energy_meV_per_magnetic_atom": 0.1}]}, "ground_state": {"method": "r²SCAN+U", "program": "dft", "energy_above_hull_meV_per_atom": 6}, "notes_on_the_results": {"notes": ["A like structure relaxes to a lower minimum, which may have another magnetic order, so the kind of order isn't decided.", "By their coarse meshes of k-points, the list's energies can be several meV off.", "The lowest orders that were compared lie within 1 meV per magnetic atom of each other, so in this method the crystal would order only below about 10 K, if at all, unless other pairs of spins couple more strongly.", "The crystal lies 6 meV per atom above another structure of this formula, one from the Materials Project in space group P2_1/c, which starts out like this one and relaxes to a lower minimum.", "The magnetic order is undecided, since the lowest states are too close to rank with confidence. One of them has opposed spins and no net moment, and the values are for another.", "This is the lowest state found from 14 collinear starts. The list's distances and energies, per Ce, are from rougher runs with fewer k-points, on the structure relaxed from parallel spins. The gap depends on the order: in r²SCAN+U and on the same k-points, another state, with opposed spins and no net moment, has a gap that is 0.05 eV wider. The list leaves out further states, from 0.0 up.", "The lower structure of this formula is probably the crystal itself, calculated on other k-points, so the energy above the hull may be only their error."]}}